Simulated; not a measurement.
{"property": "core-level binding energies and their shifts (XPS)", "surface": "bare Cu(111)", "species": "Ge2H6 (digermane), after a reaction on the surface. It is split into Ge2H5 (bonded to the surface's Cu) and H (bonded to the surface's Cu). Within the adsorbate 1 Ge–H bond opened.", "structure_from": "r²SCAN+rVV10 in our DFT code relaxed it, after a search with a learned potential. That search was for the whole adsorbate and met this product on the way, so other products may lie lower, and the barrier to it wasn't calculated. In that functional it lies at -1.52 eV from the clean slab and the free adsorbate.", "series": ["Core levels of the products of the adsorption of Ge2H6 on the metals, nitrides and oxides that meet in selective deposition, changing the surface"], "slab": "The slab was cut from the bulk crystal, with 4 atomic layers. The lowest 2 are held at the bulk's places. Here its cell has 64 Cu, 2 Ge and 6 H in all, on 0.88 nm², which makes 1.14 of the added species per nm².", "definition": "A binding energy is the energy that takes one electron out of that atom's core shell, with the other electrons relaxed and the nuclei held, as in the main line of an X-ray photoelectron spectrum (XPS). It counts from the Fermi level. For a shift from a gas, the clean face's work function is added. A shift is this line less the other, so that a positive one is a higher binding energy. Its initial-state part is the change in the depth of the shell's Kohn–Sham level without a hole, and its final-state part is the rest, which is negative where the hole is better screened. Satellites, multiplets and vibrations are left out.", "method": "Plane-wave PAW DFT in VASP 6.6.1, in r²SCAN, RPBE and PBEsol, all on that one structure, with a cutoff of 450 eV, real-space projectors, Gaussian smearing of 0.15 eV, a shifted 4×4 mesh, and the Coulomb kernel cut off across the vacuum. The PAW files are Cu, Ge_d and H. Each energy is the difference of two self-consistent total energies, with and without the hole (ΔSCF). The hole is spherical and has no spin, and the rest of the core is frozen. The runs have no spin. The electron goes to the Fermi level. Our own classical correction, for a charge and its mirror image with the calculated dipole, takes out the repulsion of the hole's periodic images. Ge's 3d shell is in the valence, so a hole in its 3p shell stands in for one in 3d. Charges are Bader's, from critic2, and count the hole's own. They're only a rough guide to a shift, since a hole makes its atom's basin swell, and the border between two atoms of one element moves easily. So a species' gain of Bader electrons overstates what the hole draws from the slab, most of all where its atom is bonded to the surface. A bond here is a distance within about 0.4 Å of the sum of two covalent radii.", "scale": "The calculation gives only differences, so each functional is made to match one measured line of each element, which no shift depends on: Ge 3d5/2 at 36.85 eV in GeH4 gas (our estimate from the unresolved doublet's 36.9 eV in Perry and Jolly, 1973, on a later calibration); Cu 2p3/2 at 932.7 eV from the Fermi level in copper (as given by the X-Ray Data Booklet).", "known_errors": "Our lab check was on faces of metals, clean and with atoms or small molecules. r²SCAN missed 19 measured shifts of the substrate's own top atoms by 0.07 eV on average, or 20% of their mean size (RPBE by 0.06 eV and PBEsol by 0.06 eV), and by 0.1 at most, and had the right sign in 15 of the 15 of 0.2 eV or more. It missed 34 binding energies by 0.20 eV on average, or 0.05% (RPBE by 0.26 eV and PBEsol by 0.27 eV), and by 0.7 at most. In a change of those from one species or surface to another it missed by 0.29 eV, or 23% of the changes' mean size. That met our own marks. It had no case like this one, with such a species on this sort of substrate, so these values' errors may be larger. On the molecules by which we chose the PAW files, r²SCAN's shifts differed on average from those of all-electron PySCF, whose whole core relaxes, by 0.04 eV for Ge (1%; 5 molecules; 0.10 eV in the final-state part alone) and 0.09 eV for Cu (16%; 3 molecules; 0.10 eV in the final-state part alone). In tests on Al, Cu or Ru, a line moved by 0.02 eV on average and 0.07 at most with the holes twice as far apart, at the same coverage (6 holes, in PBEsol); by 0.01 eV on average and 0.02 at most with a finer k-mesh (6 holes, in PBEsol); by 0.04 eV on average and 0.14 at most with a cutoff of 600 eV and exact projectors (6 holes, in r²SCAN). At the top of a tall species the holes' distance moved one by 0.11 eV. No thicker slab of a metal was tested. No shift of a surface species from a free molecule was checked against measurements, and such a one also has the error of the face's vacuum level. The lines are for this coverage, and include the field of the species in the other cells. In three PBEsol tests outside metals, a quarter of the coverage moved a line by 0.14 to 0.37 eV, or 14 to 27% of the species' change to the vacuum level. A line also depends on its structure: bonds 0.02 Å shorter moved one molecule's Hf 4f by 0.22 eV.", "substrate": {"about": "Its own lines are of a hole in a supercell of 64 atoms of the bulk crystal, at the slab's calculated lattice. The scales' crystals have lattices of their own, so even a pure metal's line can differ a little from the one that sets its scale.", "binding_energy_eV": {"Cu 2p3/2": {"r²SCAN": 932.8, "RPBE": 932.81, "PBEsol": 932.81}}, "clean_face's_work_function_eV": {"r²SCAN": 4.85, "RPBE": 4.61, "PBEsol": 4.92}, "work_function_with_the_species_in_r²SCAN_eV": 4.38}, "lines": [{"line": "Ge 3d5/2", "atom": "Ge1", "which_is": "Ge in Ge2H5, bonded to 2 H and Ge, and to 3 Cu of the surface", "atoms_like_it_with_itself": 1, "bond_lengths_ang": {"H": [1.53, 1.68], "Ge": [2.44], "surface Cu": [2.45, 2.46, 2.56]}, "height_over_the_clean_face's_outermost_heavy_atom_ang": 2.0, "binding_energy_eV": {"r²SCAN": 29.33, "RPBE": 29.43, "PBEsol": 29.39}, "shifts": [{"from": "free Ge2H6's Ge bonded to 3 H and Ge", "eV": {"r²SCAN": -2.19, "RPBE": -2.32, "PBEsol": -2.08}, "initial-state_part_in_r²SCAN_eV": 0.82, "final-state_part_in_r²SCAN_eV": -3.01}], "in_r²SCAN": {"bader_charge_without_and_with_the_hole_e": [0.47, 0.29], "species'_gain_of_bader_electrons_with_the_hole": 0.83, "correction_for_the_hole's_images_already_included_eV": -0.01}}, {"line": "Ge 3d5/2", "atom": "Ge2", "which_is": "Ge in Ge2H5, bonded to 3 H and Ge", "atoms_like_it_with_itself": 1, "bond_lengths_ang": {"H": [1.53, 1.53, 1.59], "Ge": [2.44]}, "height_over_the_clean_face's_outermost_heavy_atom_ang": 3.0, "binding_energy_eV": {"r²SCAN": 29.68, "RPBE": 29.73, "PBEsol": 29.65}, "shifts": [{"from": "free Ge2H6's Ge bonded to 3 H and Ge", "eV": {"r²SCAN": -1.84, "RPBE": -2.02, "PBEsol": -1.81}, "initial-state_part_in_r²SCAN_eV": 0.86, "final-state_part_in_r²SCAN_eV": -2.7}], "in_r²SCAN": {"bader_charge_without_and_with_the_hole_e": [0.9, 0.71], "species'_gain_of_bader_electrons_with_the_hole": 0.67, "correction_for_the_hole's_images_already_included_eV": -0.03}}, {"line": "Cu 2p3/2", "atom": "Cu3", "which_is": "surface Cu bonded to H and 9 Cu, and to Ge of the species", "atoms_like_it_with_itself": 2, "bond_lengths_ang": {"H": [1.75], "Cu": "2.48 to 2.66", "species Ge": [2.46]}, "height_over_the_clean_face's_outermost_heavy_atom_ang": 0.1, "binding_energy_eV": {"r²SCAN": 932.97, "RPBE": 932.98, "PBEsol": 932.99}, "shifts": [{"from": "the substrate's own line", "eV": {"r²SCAN": 0.16, "RPBE": 0.17, "PBEsol": 0.18}, "initial-state_part_in_r²SCAN_eV": 0.2, "final-state_part_in_r²SCAN_eV": -0.04}], "in_r²SCAN": {"bader_charge_without_and_with_the_hole_e": [0.07, 0.59], "range_of_the_like_atoms'_initial-state_shifts_from_this_one_eV": [0.0, 0.07], "correction_for_the_hole's_images_already_included_eV": 0.0}}, {"line": "Cu 2p3/2", "atom": "Cu4", "which_is": "surface Cu bonded to H and 9 Cu", "atoms_like_it_with_itself": 3, "bond_lengths_ang": {"H": [1.71], "Cu": "2.49 to 2.57"}, "height_over_the_clean_face's_outermost_heavy_atom_ang": 0.0, "binding_energy_eV": {"r²SCAN": 932.74, "RPBE": 932.75, "PBEsol": 932.76}, "shifts": [{"from": "the substrate's own line", "eV": {"r²SCAN": -0.06, "RPBE": -0.06, "PBEsol": -0.05}, "initial-state_part_in_r²SCAN_eV": -0.12, "final-state_part_in_r²SCAN_eV": 0.06}], "in_r²SCAN": {"bader_charge_without_and_with_the_hole_e": [0.07, 0.56], "range_of_the_like_atoms'_initial-state_shifts_from_this_one_eV": [-0.08, 0.03], "correction_for_the_hole's_images_already_included_eV": 0.0}}, {"line": "Cu 2p3/2", "atom": "Cu5", "which_is": "surface Cu bonded to 9 Cu, and to Ge of the species", "atoms_like_it_with_itself": 1, "bond_lengths_ang": {"Cu": "2.50 to 2.58", "species Ge": [2.56]}, "height_over_the_clean_face's_outermost_heavy_atom_ang": 0.0, "binding_energy_eV": {"r²SCAN": 932.74, "RPBE": 932.76, "PBEsol": 932.75}, "shifts": [{"from": "the substrate's own line", "eV": {"r²SCAN": -0.06, "RPBE": -0.05, "PBEsol": -0.06}, "initial-state_part_in_r²SCAN_eV": -0.13, "final-state_part_in_r²SCAN_eV": 0.07}], "in_r²SCAN": {"bader_charge_without_and_with_the_hole_e": [-0.01, 0.49], "correction_for_the_hole's_images_already_included_eV": 0.0}}], "agreement_of_the_functionals": {"shifts_whose_sign_they_agree_on": 3, "shifts_whose_sign_they_disagree_on": 0, "other_shifts_within_0.1_eV_of_zero_in_one_or_more": 2, "their_mean_span": "0.10 eV, or 11% of the shifts' mean size"}, "clean_face's_top_atoms'_binding_energies_in_r²SCAN_eV": ["Cu bonded to 9 Cu, 0.0 Å deep: 932.48", "Cu bonded to 12 Cu, 2.0 Å deep: 932.77"], "structure": {"about": "In Å, with z along the outward normal. The atoms with lines are numbered, and the rest of the species and the slab's nearest atoms follow.", "cell_ang": [[10.07, 0.0, 0.0], [-5.035, 8.721, 0.0], [0.0, 0.0, 21.0]], "atoms": ["Ge1 0.00 0.00 0.00", "Ge2 0.46 2.18 1.00", "Cu3 1.37 0.59 -1.95", "Cu4 2.62 2.80 -2.03", "Cu5 0.10 -1.56 -2.02", "H -1.58 0.47 -0.31", "H -0.25 -1.05 1.09", "H 0.09 3.18 -0.18", "H 1.92 2.46 1.35", "H -0.46 2.58 2.16", "Cu -1.29 0.62 -1.98", "H 2.66 1.38 -1.09", "Cu 0.05 2.85 -1.97", "Cu 3.85 0.62 -2.02", "Cu 1.33 3.51 -4.05", "Cu 0.08 -3.00 -4.07", "Cu 3.85 3.52 -4.09", "Cu 1.32 -3.74 -2.05", "Cu 5.11 2.83 -2.06", "Cu 2.61 -1.59 -2.05", "Cu 3.85 4.99 -2.06", "Cu -1.18 -0.83 -4.07", "Cu 1.34 -0.83 -4.09", "Cu 2.57 1.33 -4.09", "Cu 1.34 4.99 -2.06", "Cu 0.08 1.34 -4.00", "Cu -2.47 -1.59 -2.06", "Cu 6.32 0.62 -2.07", "Cu 3.84 -3.72 -2.05", "Cu 7.59 2.83 -2.07", "Cu 5.10 1.35 -4.08", "Cu 2.59 -3.02 -4.08", "Cu 3.85 -0.83 -4.07", "Cu -2.44 -3.02 -4.08"]}, "run_times": ["the ground state of a slab in VASP, in PBEsol and then RPBE and then r²SCAN (72 atoms): 1,988 s on 16 vCPUs (AMD EPYC).", "a core hole of a slab in VASP, in PBEsol and then RPBE and then r²SCAN, 5 runs (72 atoms): 1,445 to 2,128 s each on 16 vCPUs (AMD EPYC, Intel Xeon)."]}